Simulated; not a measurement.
{"what": "Modifying a surface, as before an etch: added HF, on bare α-quartz SiO₂(0001), closed by siloxane bridges", "coverage": "4 HF molecules in the cell, which is 2.8 per nm², or 4/7 for each (1×1) cell of the unreconstructed face", "series": "The coverage changes, through 1, 2, 4, 5, 7 and 10 in the cell.", "method": "Plane-wave PAW DFT in our DFT code, with a smooth cutoff centred on 570 eV, a Γ-centred 2×2 mesh, a dipole correction, and Gaussian smearing of 0.02 eV, extrapolated to zero. Slabs and gases were relaxed in r²SCAN+rVV10. RPBE, rev-vdW-DF2 and HSE06 are single points on the r²SCAN+rVV10 structures and lattice, and of those only rev-vdW-DF2 has dispersion. The cell keeps the untreated lattice, so a modified layer can be strained. Energies have no zero-point, thermal or spin–orbit terms, and none is a barrier. Each slab's energy had a search for lower electronic states, spin-polarised ones included (a lighter one in HSE06). Each gas is the lowest of a few shapes, in each functional's own lowest spin, which needn't be the measured ground state.", "starting_surface": "H₁₄O₇₇Si₃₅, over 143.6 Å². The slab was cut from the bulk crystal, with five planes of Si. Its lowest layers are held at the bulk's places, and their cut bonds are capped with OH. Its top was annealed with the learned potential PET-MAD-S 1.6, and r²SCAN+rVV10 then chose among several forms. Its highest filled level lies at its back.", "search": "Basin hopping with short anneals, on the learned potentials PET-MAD-XS and PET-MAD-S (1.6), which have no spin, tried 7,216 structures, with the added atoms on the surface, in its bonds and beneath it. From the lowest, 200 more were tried on another learned potential. The lowest structures at a lower coverage (repeated at other sites), at a neighbouring coverage (after a further search) and with other added elements were also tried here, first on a learned potential. The structure shown was missed by this coverage's own search, and made by repeating a lower coverage's changes at other sites. The surface's own atoms could move, but none was added or lost. A structure didn't count if a molecule had come off (but for a hydride that hydrogen bonds hold), if two like added atoms had bonded, if one lay among the held atoms, or if it stood over 6 Å above the starting top. DFT calculated 18 of them and relaxed 11, with PET-MAD-S choosing the optimiser's steps. The lowest in this cell needn't be the real surface's form, nor one that it can reach.", "known_errors": "This surface's values haven't been checked against measurements. On elemental metals, r²SCAN+rVV10 overbound 14 measured adatoms by a mean 12% of their bonds (0.41 eV), and RPBE erred by 5%. Against nine measured enthalpies of reactions among main-group gases, the bare electronic energies were off by a mean 2% (0.16 eV) in r²SCAN+rVV10, 8% in RPBE, 5% in rev-vdW-DF2 and 2% in HSE06. Against four of tungsten's fluorides, which also lack spin–orbit coupling, r²SCAN+rVV10 overbound by a mean 7% (0.9 eV). Removal energies haven't been checked against measurements, and aren't etch rates. They can jump by several eV between coverages, with how well the hole heals. Of about 1,600 whose remaining atoms another calculation also reached, a fifth were over 10% lower with the rest in its lowest known form. RPBE's removal energies can be far below the others'. In one test each on Si, TiN and HfO₂, relaxing the slabs in RPBE at its own volume raised them by 1, 5 and 19% (up to 0.65 eV), which closed under a fifth of that difference. A second search, twice as hard and from another seed, ended over 0.05 eV a cell above or below the first in 3 of 78 plain overlayers, and in 33 of 76 rebuilt layers. Those 33 differed by a median 3% of the mean reaction energy (0.04 eV), and four by over 10%. On the same structures and one k-point, VASP differed from our DFT code by a mean 0.7% in both 173 reaction energies (0.01 eV) and 100 removal energies (0.03 eV). Lower structures can still have been missed. A rebuilt layer's shift of levels depends on the structure that its search ended in, which all the methods share. In 76 such layers a second search moved it by a mean 22% (0.24 eV) in r²SCAN+rVV10, and by up to 2 eV, with a change of sign. It moved 78 plain overlayers' shifts by a mean 4%, and seven of those by 0.05 to 0.5 eV.", "lowest_structure_in_r²SCAN+rVV10": "Back bonds broken in the cell: 4. Added atoms that lie beneath a neighbour, other than H on N, O or a halogen: 0. Atoms other than H, N, O, S and halogens that lie over 1.2 Å from the starting places that they best match: 4 Si (up to 1.4 Å). Still whole: 0 of the 4 HF.", "reaction_energies_eV (negative is downhill)": [{"reaction": "HF(g) → HF(surface, split or whole)", "mean_from_the_starting_surface": {"r²SCAN+rVV10": -1.3, "RPBE": -1.07, "rev-vdW-DF2": -1.24, "HSE06": -1.15}, "methods_on_its_sign": "they agree", "mean_from_2_to_4_in_the_cell": {"r²SCAN+rVV10": -1.22, "RPBE": -0.97, "rev-vdW-DF2": -1.15, "HSE06": -1.05}}], "taking_off_an_atom": {"about": "The energy to take one atom of the surface into the gas, alone or with ligands from within 5 Å. PET-MAD-S ranked up to 12 unlike atoms that have enough within that reach, mostly with only their own and the nearest others, and DFT relaxed what the easiest of those left behind. That had no further search, so each value is an upper bound on its reaction's energy in this cell. A lone atom was taken from a modified site. Bonds and moves are net changes, since a like atom can drop into the hole. Only these products were tried.", "from_this_surface": [{"leaves_as": "SiF₄(g)", "its_unpaired_electrons_in_r²SCAN+rVV10": 0, "energy_eV": {"r²SCAN+rVV10": 6.35, "RPBE": 5.57, "rev-vdW-DF2": 5.76, "HSE06": 6.22}, "methods_on_the_sign": "they agree", "bonds_cut": {"Si–O": 3, "Si–F": 3}, "net_bonds_gained_by_the_rest": {"Si–O": 4}, "its_ligands": "It had 1 of its 4 ligands, and took 3 from other atoms.", "atoms_tried": 1, "largest_move_of_the_rest_Å": 1.96}, {"leaves_as": "H₂O(g)", "its_unpaired_electrons_in_r²SCAN+rVV10": 0, "energy_eV": {"r²SCAN+rVV10": 1.94, "RPBE": 1.77, "rev-vdW-DF2": 1.9, "HSE06": 1.87}, "methods_on_the_sign": "they agree", "bonds_cut": {"Si–O": 2, "O–H": 2}, "net_bonds_gained_by_the_rest": {"Si–O": 2}, "its_ligands": "It had none of its 2 ligands, and took 2 from other atoms.", "atoms_tried": 11, "largest_move_of_the_rest_Å": 2.76, "with_the_rest_in_its_lowest_known_form": {"about": "Another calculation reached a lower structure of the remaining atoms, by taking H₂O off the surface with added HF (4 in the cell), in another structure of that surface. Getting there from this one may take several hops, which weren't calculated.", "energy_eV": {"r²SCAN+rVV10": 1.8, "RPBE": 1.59, "rev-vdW-DF2": 1.75, "HSE06": 1.7}}}]}, "the_modified_layer": {"about": "All in r²SCAN+rVV10, as means over each group. For the surface's own atoms, two numbers are the values before and after the modification. Bonds are judged by distance. A back bond joins two of the starting surface's atoms, other than H and terminal groups, and counts as broken once it's 25% longer or another atom has gone into it. ICOHP (more negative for a stronger covalent bond, and not a bond energy) and the bond order ICOBI come from our DFT code's own, still provisional projection, and compare only between bonds of the same elements. Bader's charges are left out where their basins are in doubt. Löwdin's depend on the projection, and show only trends.", "added_atoms": [{"atoms": "4 F, bonded to 1 Si", "height_over_those_Å": 1.54, "Bader_charge_e": -0.86, "Löwdin_charge_e": -0.47, "F–Si": {"length_Å": 1.568, "ICOHP_eV": -9.24, "ICOBI": 0.69}}, {"atoms": "4 H, bonded to 1 O", "height_over_those_Å": 0.21, "Bader_charge_e": 0.64, "Löwdin_charge_e": 0.39, "H–O": {"length_Å": 0.97, "ICOHP_eV": -9.6, "ICOBI": 0.73}}], "lowest_and_highest_added_atom_over_the_starting_top_Å": [-2.63, 2.24], "mean_distance_to_the_nearest_like_added_atom_Å": {"H": 4.66, "F": 4.61}, "the_surface's_atoms": [{"atoms": "4 O, bonded to 1 H of the added atoms", "rise_Å": -0.54, "Bader_charge_e": [-1.68, -1.49], "change_of_Löwdin_charge_e": 0.05, "back_bonds_an_atom": {"before": 2.0, "kept": 1.0, "broken": 1.0}, "kept_back_bonds": {"to": "Si", "length_Å": [1.623, 1.602], "ICOHP_eV": [-8.95, -9.52], "ICOBI": [0.75, 0.825]}}, {"atoms": "4 Si, bonded to 1 F of the added atoms", "rise_Å": 1.31, "Bader_charge_e": [3.35, 3.37], "change_of_Löwdin_charge_e": 0.11, "back_bonds_an_atom": {"before": 4.0, "kept": 3.0, "broken": 1.0}, "kept_back_bonds": {"to": "O", "length_Å": [1.607, 1.607], "ICOHP_eV": [-9.12, -9.08], "ICOBI": [0.758, 0.756]}}], "broken_back_bonds_in_the_cell": 4}, "levels_eV": {"about": "The edges are the highest filled and lowest empty levels on the mesh, from the vacuum over the top face. The whole slab's are often states of its untreated back, so the upper half's take only levels with a third or more of their weight above about the starting slab's middle, and can jump by 1 eV or more as a level crosses that share. They are a thin slab's, which may be surface states, and aren't the bulk's ionisation energy or electron affinity.", "edges": {"r²SCAN+rVV10": {"before": {"whole_slab": [-8.75, -2.26], "upper_half": [-8.84, -1.56]}, "after": {"whole_slab": [-8.82, -2.41], "upper_half": [-8.82, -2.42]}}, "HSE06": {"before": {"whole_slab": [-9.69, -1.99], "upper_half": [-9.74, -1.36]}, "after": {"whole_slab": [-9.75, -2.15], "upper_half": [-9.75, -1.64]}}}, "rise_of_the_vacuum_level_over_the_held_atoms'_potential": {"r²SCAN+rVV10": 0.11, "RPBE": 0.12, "rev-vdW-DF2": 0.1, "HSE06": 0.13}}, "other_structures": {"others_that_r²SCAN+rVV10_relaxed_to_within_0.01_to_0.2_eV_a_cell": 2}, "structure": {"about": "Relaxed in r²SCAN+rVV10, in Cartesian Å, and without its 49 deepest atoms.", "cell": [[12.878, 0.0, 0.0], [-6.439, 11.153, 0.0], [0.0, 0.0, 27.0]], "added": ["F -0.91 5.86 12.18", "F 0.22 1.18 12.14", "F -1.86 10.49 12.13", "F 7.59 7.58 12.13", "H -0.32 2.39 7.37", "H 7.10 8.82 7.37", "H -1.39 7.05 7.31", "H 4.11 0.66 7.30"], "others": ["Si -0.71 6.09 10.64", "Si -1.65 10.82 10.61", "Si 0.27 1.34 10.58", "Si 7.62 7.73 10.57", "O 6.15 0.50 10.42", "O 0.66 6.91 10.40", "O 1.56 2.20 10.16", "O -3.96 8.59 10.15", "O 3.53 0.51 10.09", "O 6.29 8.47 10.09", "O -1.05 2.09 10.08", "O -1.97 6.88 10.06", "O 9.82 3.72 9.95", "O 4.27 10.12 9.93", "O -6.10 11.03 9.90", "O 5.20 5.36 9.90", "O 7.70 6.27 9.90", "O -0.58 4.67 9.89", "O 7.21 3.69 9.80", "O -1.53 9.45 9.77", "O 1.64 10.01 9.76", "O 2.58 5.24 9.75", "O 8.51 1.44 9.69", "O 3.02 7.82 9.63", "O 3.99 3.05 9.61", "Si 5.79 9.86 9.45", "Si -1.55 3.48 9.44", "Si -2.55 8.25 9.44", "Si 7.41 0.29 9.44", "Si 2.95 1.85 9.43", "Si 1.91 6.67 9.42", "Si 6.70 5.15 9.33", "Si 8.55 2.99 9.27", "Si 3.01 9.39 9.23", "Si 3.95 4.62 9.20", "O 6.99 0.33 7.90", "O 1.49 6.69 7.88", "O -2.71 8.06 7.84", "O 2.74 1.63 7.84", "O 5.75 9.72 7.82", "O -1.60 3.34 7.81", "O 6.65 5.11 7.72", "O 8.71 3.15 7.65", "O 3.17 9.59 7.61", "O 4.08 4.78 7.58", "O 7.58 7.98 7.29", "O 0.16 1.55 7.25", "O -0.94 6.25 7.00", "O -1.87 11.01 6.99", "Si 10.05 3.06 6.75", "Si 4.53 9.44 6.74", "Si 5.46 4.68 6.71", "Si -3.83 7.85 6.66", "Si 1.63 1.45 6.65", "Si -0.31 11.02 6.62", "Si 0.61 6.25 6.60", "O 5.54 3.16 6.15", "O 0.01 9.51 6.15", "O 0.91 4.73 6.13", "O 4.61 7.95 6.13", "O 10.11 1.58 6.12", "O 9.15 6.36 6.09", "O -4.68 11.10 6.09", "O 10.22 4.08 5.52", "O 4.72 10.46 5.51", "O 2.02 2.49 5.48", "O -3.49 8.87 5.46", "O 5.59 5.65 5.44", "O 6.58 0.87 5.42", "O 1.07 7.24 5.41", "Si -3.97 10.30 4.89", "Si 1.54 3.93 4.89", "Si 0.63 8.71 4.89", "Si 6.14 2.33 4.89", "Si 5.22 7.11 4.89", "Si 10.74 0.74 4.89", "Si -3.05 5.52 4.89"]}, "run_times": ["r²SCAN+rVV10 relaxation of the starting surface in our DFT code, with other functionals' single points (126 atoms): 661 s on 16 vCPUs (AMD EPYC).", "r²SCAN+rVV10 relaxations of a gas in our DFT code, with other functionals' single points, 3 runs (2 to 5 atoms): 69 to 1,851 s each on 8 vCPUs (AMD EPYC).", "relaxations with the treatment undone, on the learned potential PET-MAD-S (1.6): 40 s on 16 vCPUs (AMD EPYC 9755).", "HSE06 single points in our DFT code, from r²SCAN+rVV10's states (126 atoms): 1,270 s on 32 vCPUs (Intel Xeon).", "basin hopping on the learned potentials PET-MAD-XS and PET-MAD-S (1.6), 3 runs (134 atoms): 2,030 to 3,325 s each on 16 vCPUs (AMD EPYC, Intel Xeon).", "random changes to structures, with no calculation: 10 s on 4 vCPUs (AMD EPYC).", "relaxations with a learned potential, and not DFT, 5 runs (134 atoms): 1 to 40 s each on one shared H100.", "r²SCAN+rVV10 relaxations of a coverage's candidates in our DFT code, with other functionals' single points, 2 runs (134 atoms): 335 to 3,510 s each on 16 vCPUs (AMD EPYC, Intel Xeon).", "r²SCAN+rVV10 relaxations of the surfaces that products leave behind, in our DFT code, with other functionals' single points (131 atoms): 1,414 s on 16 vCPUs (AMD EPYC 9755).", "HSE06 single points in our DFT code, from r²SCAN+rVV10's states (134 atoms): 87 s on one H100."]}